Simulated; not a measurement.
{"formula": "Ni2Si", "space_group": "Pnma", "property": "optical response and colour of a metal", "method": {"name": "r²SCAN", "program": "dft", "known_error": "In our tests on 21 metals, its reflectance near 633 nm missed the measured one by 4 percentage points in the median, but by 19 to 28 in copper, TiN and AuAl₂, and in an earlier test by 38 in VN."}, "notes": ["The spectrum is that of independent particles, without local fields or spin–orbit coupling. The free electrons' damping isn't calculated, but taken as 0.1 eV. The transitions between bands are smeared by 0.1 eV, and their lifetimes, which would smooth peaks and dips, are left out.", "A reflectance is a flat surface's at normal incidence, and the colour is that of its mirror reflection in daylight. They and ε are means over polarisations. The film is free-standing and has that mean ε, and the sunlight is AM1.5G. The sphere is far smaller than the wavelength, and a value for a range is a mean over photon energy.", "The lowest plasmon is taken as the first energy at which ε₁ rises through zero with an ε₂ under 2, or under 5 if that zero is sharp. The strongest peak of energy loss can lie far higher. Over 8 eV ε₁ often grazes zero, so the plasmon can be many eV wide, and another zero could have counted. Its energy hasn't been tested against measurement."], "values": {"unscreened_plasma_energy_of_free_electrons_eV": 4.42, "least_unscreened_plasma_energy_over_polarisations_eV": 4.24, "polarisation_of_plasmon_and_onset": "none, as they are those of the mean ε", "lowest_plasmon_eV": 21.58, "interband_onset_eV": null, "reflectance_percent": {"450 nm": 46, "550 nm": 51, "633 nm": 54, "650 nm": 54}, "permittivity_at_633_nm": {"ε1": -1.1, "ε2": 18}, "interband_ε2": {"0.5 eV": 31, "0.75 eV": 34, "1 eV": 38, "1.25 eV": 26, "1.5 eV": 20, "2 eV": 17, "3 eV": 9.9, "5 eV": 8.4}, "plasmonic_quality_−ε1/ε2_at_633_nm": 0.06, "colour_CIELAB": {"L*": 77, "a*": 1, "b*": 5, "C*": 5}, "sunlight_absorbed_by_an_opaque_piece_percent": 44, "daylight_through_a_10_nm_film_percent": 28, "width_of_hyperbolic_range_eV": 0.0, "absorption_of_a_small_sphere_in_water_um2_per_um3": {"400 to 700 nm": 19, "700 to 1350 nm": 6.0}, "mean_interband_ε2_from_800_to_2500_nm": 30}, "measured": ["Measured: plasma energy 2.4 eV (optical)."], "structure": {"cell": {"a": 4.935, "b": 3.698, "c": 7.006}, "sites": [["Ni", "4c", 0.042, 0.25, 0.2058], ["Ni", "4c", 0.1707, 0.25, 0.56], ["Si", "4c", 0.2102, 0.25, 0.8857]], "relaxed_in": "r²SCAN", "starting_structure": "a measured one from the Crystallography Open Database"}, "ground_state": {"method": "r²SCAN", "program": "dft", "energy_above_hull_meV_per_atom": 0, "magnetic_order": "none"}, "notes_on_the_results": {"notes": ["The free electrons' plasma energy is 4.42 eV (4.4 along a, 4.6 along b and 4.2 along c). The mean ε₁ first rises through zero at 1.66 eV, but with an ε₂ of 19 that is too damped to count as a plasmon. The lowest zero that is sharp, or has little loss, is the plasmon at 21.58 eV.", "Up to 8 eV, the mean ε₂ of the transitions between bands has a local peak of 10 at 5.6 eV. It is already over 1 at 0.3 eV, the lowest energy that is looked at, so no onset is given. A clear window, in which it stays under 1 just above the plasmon, is looked for only where the plasmon lies under 5 eV.", "At 633 nm, by axis, ε is −0.22 + 19i along a, 1.4 + 18i along b and −4.5 + 17i along c. Depending on the polarisation, it reflects 53% along a, 51% along b and 57% along c, a contrast of 6 points.", "The absorption of a small sphere of it in water has no strong, clear peak between 0.5 and 5 eV. The sphere's plasmon needs ε₁ near −3.5 and a small ε₂.", "From 1.44 eV to 2.22 eV, ε₁ is negative for one polarisation and positive for another, and that is the widest of several such stretches. But to count as hyperbolic it has to be larger in size than ε₂ in both, and no such range is 0.05 eV wide. Within that stretch it comes nearest at 1.72 eV, where ε is 3.1 + 18i along a, 2.1 + 20i along b and −4.2 + 20i along c."]}, "run_times": {"this_property": ["r²SCAN single point with independent-particle optics (12 atoms, 490 k-points, 83 empty bands): 27 min on 4 vCPUs (AMD EPYC)."]}}